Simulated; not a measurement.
{"formula": "BaCaHg2F8", "space_group": "I-4m2", "property": "spin–orbit splittings at the band edges", "method": {"name": "r²SCAN with spin–orbit coupling", "program": "dft", "known_error": "In our tests on 11 semiconductors with no atom heavier than tellurium, r²SCAN's split-off energies were typically 5% under the measured ones (in Carrier and Wei, arXiv:cond-mat/0403409), while its gaps are usually too narrow, and its spin splittings have had only one test against measurement (Sakano et al., arXiv:1205.3005)."}, "notes": ["The bands, and so the gap, were made self-consistent with spin–orbit coupling, with no atom moved.", "Coordinates of k are in the reciprocal axes of the conventional cell.", "The remaining notes are on the crystal's structure and ground state.", "The gap of a halide in r²SCAN is typically 25 to 35% too narrow, by our tests.", "With spin–orbit coupling a gap in r²SCAN is usually too narrow, so it needn't be nearer the real one than the gap without."], "structure": {"cell": {"a": 5.683, "c": 11.388}, "sites": [["Ba", "2a", 0, 0, 0], ["Ca", "2c", 0, 0.5, 0.25], ["Hg", "2b", 0, 0, 0.5], ["Hg", "2d", 0, 0.5, 0.75], ["F", "16j", 0.2336, 0.2403, 0.3673]], "relaxed_in": "r²SCAN", "starting_structure": "a calculated one from the Alexandria database"}, "values": {"r²SCAN_gap_without_the_coupling_eV": 2.98, "r²SCAN_gap_with_the_coupling_eV": 2.86, "valence_top_at": "near k = (0.04, 0.02, 0.02)", "conduction_bottom_at": "Γ", "valence_spin_splitting_meV": 8, "valence_spin_splitting_coefficient_α_eV_Å": 0.07, "conduction_spin_splitting_meV": 0, "conduction_spin_splitting_coefficient_α_eV_Å": "under 0.05"}, "ground_state": {"method": "r²SCAN", "program": "dft", "energy_above_hull_meV_per_atom": 41, "magnetic_order": "none"}, "notes_on_the_results": {"notes": ["Without the coupling, neither edge is a threefold level that lies clear of the other bands, so no split-off energy is given.", "Spins at the valence edge: the band's two branches lie 7.6 meV apart. The edge lies 0.053 Å⁻¹ from Γ, where time reversal makes them meet, and 2.0 meV higher than the band there. Near Γ they part by 2αk, with a linear coefficient α of 0.07 eV Å across [0 0 1] and next to nothing along it. The spins turn the opposite way to k as k goes round the point, in Dresselhaus's pattern. Their component along any one axis makes up at most 50% of their squared length, with each direction of k weighted by its splitting squared. Rashba's pattern makes up 0% of the spins' squared length, with the same weights.", "Spins at the conduction edge: the band's two branches lie within 1 meV of each other. Near Γ they have no splitting that is linear in k, or one with a coefficient under 0.05 eV Å."]}, "run_times": {"this_property": ["r²SCAN+SOC single point with band energies (12 atoms, 75 k-points, with a search for the band edges over many further k-points): 52 s on 16 vCPUs (Intel Xeon)."]}}